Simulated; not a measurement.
{"material": "amorphous Sb₁₈Se₅₁Te₃₁", "nominal_atomic_percent": {"Sb": 18.0, "Se": 51.0, "Te": 31.0}, "how_its_cells_were_made": "A learned potential (a NEP) cooled 6 melts of about 100 atoms (starting temperature 1200 K) at 0.7 K/ps, under 0.3 GPa, and another, PET-MAD, annealed them. VASP, in r²SCAN+rVV10 without spin, then relaxed each glass's atoms and volume at 0 K. The melts were cooled under a load, which was chosen to bring six trial glasses near their measured densities. So fast a quench leaves more disorder than a real glass has, and the composition may really crystallise or unmix.", "cell": "Number 6 of 6. One cell's values scatter about the glass's.", "atoms_in_the_cell": {"Sb": 18, "Se": 51, "Te": 31}, "structure": {"method": "A learned potential's quench, last relaxed in r²SCAN+rVV10 by our DFT code.", "cubic_cell_side_angstrom": 14.812, "positions_angstrom": {"Sb": [[5.17, 13.3, 4.6], [13.35, 6.46, 8.46], [11.8, 3.62, 14.27], [2.99, 1.85, 2.96], [1.44, 13.3, 14.19], [5.73, 2.69, 5.63], [3.96, 12.24, 8.67], [9.3, 12.18, 0.9], [8.43, 6.38, 9.86], [10.81, 4.09, 7.64], [10.29, 8.49, 6.99], [4.45, 14.76, 12.65], [7.78, 2.41, 9.46], [6.65, 9.65, 2.08], [11.82, 0.01, 14.78], [11.06, 11.5, 8.91], [1.9, 11.98, 5.36], [9.7, 11.37, 4.98]], "Se": [[14.0, 14.81, 11.86], [6.15, 0.82, 3.78], [6.48, 8.26, 9.88], [14.63, 13.31, 1.42], [2.55, 0.77, 14.47], [5.67, 1.37, 7.94], [13.5, 11.18, 10.02], [0.51, 6.35, 0.01], [3.15, 2.75, 5.41], [10.14, 3.91, 10.23], [6.45, 4.66, 9.79], [0.36, 0.78, 5.51], [13.38, 3.83, 11.96], [8.86, 2.52, 7.1], [2.29, 4.2, 1.86], [11.24, 14.29, 8.61], [13.51, 1.88, 0.4], [14.36, 13.42, 5.51], [7.44, 12.03, 2.82], [8.66, 9.69, 0.4], [6.47, 13.67, 10.96], [8.82, 6.19, 7.23], [3.08, 5.5, 7.88], [7.74, 8.12, 3.89], [13.54, 11.23, 13.14], [3.0, 10.85, 11.3], [11.93, 10.99, 6.39], [6.27, 14.23, 0.07], [2.85, 0.27, 10.51], [10.86, 8.85, 9.55], [5.73, 2.33, 12.73], [8.41, 11.29, 8.12], [1.7, 11.21, 8.06], [8.92, 14.24, 5.48], [0.23, 7.99, 7.22], [6.01, 7.81, 13.78], [0.16, 10.25, 4.0], [10.31, 1.61, 13.32], [14.79, 4.33, 7.86], [10.31, 12.65, 11.37], [1.96, 3.89, 11.72], [11.67, 2.9, 4.99], [0.37, 1.58, 3.3], [6.1, 4.69, 3.15], [4.16, 10.37, 5.01], [2.98, 13.32, 3.19], [14.17, 7.95, 13.47], [3.48, 13.91, 6.59], [9.03, 5.35, 12.97], [3.35, 11.79, 0.48], [12.3, 7.05, 6.13]], "Te": [[1.33, 8.04, 3.68], [9.39, 3.14, 1.61], [11.0, 10.81, 12.93], [7.35, 9.17, 12.07], [4.53, 4.86, 0.85], [13.33, 2.27, 8.16], [10.26, 0.43, 2.39], [5.42, 10.19, 7.2], [10.22, 8.8, 3.72], [12.29, 1.86, 10.91], [3.18, 7.93, 12.3], [7.74, 13.72, 7.68], [14.75, 13.36, 9.9], [7.65, 6.04, 0.11], [5.99, 2.06, 0.41], [11.33, 7.53, 0.87], [2.43, 7.91, 8.53], [2.17, 8.04, 1.07], [10.71, 4.71, 3.57], [14.15, 10.85, 0.79], [3.4, 2.65, 9.91], [11.38, 12.4, 2.92], [4.56, 11.72, 13.02], [5.47, 5.91, 7.0], [3.94, 5.17, 12.63], [0.72, 7.74, 11.11], [11.42, 6.79, 13.03], [11.48, 14.7, 6.2], [4.86, 6.6, 4.31], [13.01, 5.61, 2.04], [8.01, 13.58, 12.99]]}}, "density": {"method": "The volume that VASP's r²SCAN+rVV10 gave after the learned potential's quench.", "known_error": "It was about 4% under the measured density in 32 chalcogenide glasses and films.", "g_per_cm3": 5.2}, "thermal_conductivity": {"method": "Calculated by the harmonic theory of Allen and Feldman, in r²SCAN+rVV10 without spin, by our plane-wave PAW DFT code. That relaxed the cell's atoms again at its volume, to 0.003 eV/Å, and found its force constants by perturbation theory, at 300 eV and Γ. They were interpolated to 4×4×4 wavevectors. The long-ranged forces of the Born charges are left out in this cell, and the levels there are smeared by 0.05 eV. A mode's diffusivity sums its couplings to the others by the heat flux, and we gave that sum's delta function a Gaussian's standard deviation of 0.3 meV, which is four spacings of the lower half of the modes. The modes have Bose–Einstein statistics, and the structure is frozen at every temperature. Anharmonicity, the long free paths of sound waves, any electrons' heat and a film's interfaces are left out.", "known_error": "It usually reads low, and it failed its check on changes. For about 35 chalcogenide glasses and films at room temperature, it gave a median of about 0.75 of the measured value, and 0.6 to 1.15 for eight in ten. Most bulk selenides read about 0.7, as did Ge₂Sb₂Te₅, the best-measured film, while one laboratory's films and two Te-rich glasses mostly read high. It followed the changes among bulk Ge–Ga–Se glasses, but among like tellurides it did worse than assuming none. Other temperatures are unchecked, and many such glasses soften or crystallise below 600 K.", "at_300_k_w_per_m_k": 0.143, "along_x_y_and_z_at_300_k_w_per_m_k": [0.13, 0.145, 0.155], "by_temperature_w_per_m_k": {"100 K": 0.133, "150 K": 0.139, "200 K": 0.141, "250 K": 0.143, "300 K": 0.143, "400 K": 0.144, "500 K": 0.144, "600 K": 0.144}, "notes_on_the_results": {"cautions": ["Its response to a field was very uneven, or off by over 10% by the program's estimate, so it was run again without the field."]}}, "run_times": ["r²SCAN+rVV10 relaxation, perturbation theory with a field and Allen–Feldman sums in our DFT code (100 atoms): 3,044 s on 16 vCPUs (AMD EPYC).", "r²SCAN+rVV10 relaxation, perturbation theory and Allen–Feldman sums in our DFT code (100 atoms): 3,040 s on 16 vCPUs (AMD EPYC)."]}